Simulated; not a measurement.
{"formula": "BaMoO4", "space_group": "I4_1/a", "property": "relaxed structure and ground state", "method": {"name": "AM05", "program": "VASP 6.6.1", "in_general": "The crystal is relaxed with density functional theory in VASP, a plane-wave PAW code, using AM05, a GGA functional, with spin. DFT starts from a learned potential's guess (PET-MAD or PET-OMat) where that lies near the starting structure, and from the starting structure too where the guess goes far. A few collinear magnetic orders are tried wherever a moment survives, and the relaxation keeps the starting symmetry unless such an order lowers it. All this is at 0 K, for perfectly ordered crystals, without zero-point energy, spin–orbit coupling, a Hubbard U or long-range dispersion forces. VASP gives the energies, forces and stresses, and our own optimiser moves the atoms and the cell, with the stress corrected for the finite cutoff."}, "values": {"volume_Å3_per_atom": 16.71, "density_g_per_cm3": 4.92, "band_gap_eV": 4.09, "least_direct_gap_eV": 4.09, "magnetic_order": "none"}, "structure": {"origin_choice": 2, "cell": {"a": 5.606, "c": 12.758}, "sites": [["Ba", "4a", 0, 0.25, 0.125], ["Mo", "4b", 0, 0.25, 0.625], ["O", "16f", 0.1204, 0.0166, 0.7024]], "relaxed_in": "AM05", "starting_structure": "a measured one from the Crystallography Open Database", "before_relaxation": {"space_group": "I4_1/a", "origin_choice": 2, "cell": {"a": 5.585, "c": 12.829}, "sites": [["Ba", "4a", 0, 0.25, 0.125], ["Mo", "4b", 0, 0.25, 0.625], ["O", "16f", 0.1146, 0.0217, 0.7]]}}, "measured": ["Measured at 298 K: a = 5.585 Å and c = 12.829 Å (Nogueira et al., Journal of Applied Crystallography, 2013; COD 2300459). The relaxed volume is 0.2% larger. In the measured cell, the relaxed fractional coordinates put every atom within 0.06 Å of its measured place."], "notes_on_the_results": {"notes": ["Relaxed BaMoO₄: space group I4_1/a, 12 atoms in the primitive cell, 16.71 Å³ per atom, 4.92 g/cm³", "Neighbours: Ba has 8 O (4 at 2.75 and 4 at 2.78 Å) [BaO₈ triangular dodecahedron]. Mo has 4 O at 1.77 Å [MoO₄ tetrahedron]. O has 1 Mo at 1.77 Å and 2 Ba at 2.75 and 2.78 Å. The shortest Ba–Mo distance is 3.96 Å.", "Elemental O couldn't be calculated in AM05, so there is no formation energy.", "Magnetism: no moments survive from a start with parallel spins.", "Band gap (AM05): 4.09 eV, direct, at Γ."]}, "run_times": {"this_calculation": ["VASP, AM05 single point, 2 runs (12 atoms): 39 s (32 k-points, spin-polarised, light settings) and 57 s (128 k-points) on 16 vCPUs (AMD EPYC).", "The learned potential PET-OMat, finite-difference Hessian to precondition DFT's relaxation (12 atoms): 8 s on 4 vCPUs (AMD EPYC).", "VASP, AM05 relaxation (12 atoms, 32 k-points, 3 steps): 89 s on 16 vCPUs (AMD EPYC).", "VASP, AM05 single point with band energies (12 atoms, 4×4×4 k-mesh, bands at 47 k-points): 2.0 min on 16 vCPUs (AMD EPYC).", "Together these used 82 vCPU-minutes."]}}